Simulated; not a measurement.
{"formula": "V6CoRu5", "space_group": "Immm", "property": "magnetocrystalline anisotropy and orbital moments", "method": {"name": "r²SCAN with spin–orbit coupling, in the projected form, by second variation, summed by tetrahedra, without the spins' canting", "program": "dft", "known_error": "On 20 ferromagnetic metals in our tests, given their measured structures and orders, it had the measured easy direction for 16 and the anisotropy constant within a factor of two for 10, but another order can reverse its sign. r²SCAN has no unique form for spins that can tilt. On 60 random magnets with small cells, in the DFT code but with smearing, older PAW data and coarser k-meshes, the spin–orbit part in its multicollinear form, which we trust less, differed from the projected form's by a median of 21%, and had the other sign for 6."}, "notes": ["The anisotropy field is 2K/M, the magnetic hardness is √(K/μ₀M²), and the bound on the energy product is for a coercivity as large as that field.", "The anisotropy is for 0 K, and includes the dipolar energy. We haven't tested the orbital moments against measurements.", "An element's sites are numbered as they come in the structure.", "The remaining notes are on the crystal's structure and ground state.", "r²SCAN puts the magnetic metals Cr, Fe and Co too low in energy beside many of their compounds, so one that has been made can seem unstable, most of all where that element is among its competing phases.", "r²SCAN can give a metal moments that are too large, or that the real one lacks, and can choose the wrong order."], "structure": {"cell": {"a": 4.209, "b": 5.963, "c": 12.644}, "sites": [["V", "4g", 0, 0.2448, 0], ["V", "8l", 0, 0.2523, 0.3365], ["Co", "2b", 0, 0.5, 0.5], ["Ru", "2c", 0.5, 0.5, 0], ["Ru", "4i", 0, 0, 0.1671], ["Ru", "4j", 0.5, 0, 0.332]], "relaxed_in": "r²SCAN", "starting_structure": "a calculated one from the Alexandria database"}, "values": {"anisotropy_constant_MJ_per_m3": 0.059, "anisotropy_energy_meV_per_magnetic_atom": 0.0084, "easy_axis": "a", "hard_axis": "c", "direction_is_clear_of_the_k_point_error": true, "anisotropy_field_T": 0.34, "magnetic_hardness_parameter": 0.63, "bound_on_the_energy_product_kJ_per_m3": 37, "spin_magnetisation_T": 0.43, "orbital_moments_μB": {"spins along a": {"V1": -0.015, "V2": -0.007, "Co": 0.048, "Ru1": 0.017, "Ru2": 0.013, "Ru3": 0.015}, "spins along b": {"V1": -0.011, "V2": -0.009, "Co": 0.048, "Ru1": 0.012, "Ru2": 0.015, "Ru3": 0.015}}}, "ground_state": {"method": "r²SCAN", "program": "dft", "energy_above_hull_meV_per_atom": 27, "magnetic_order": "ferromagnetic"}, "notes_on_the_results": {"notes": ["Spin–orbit coupling is added to the collinear state by second variation. In r²SCAN the spin moments within atomic spheres are V1 0.91, V2 0.78, Co 1.57, Ru1 −0.19, Ru2 −0.18, Ru3 −0.23 μB. The magnetic atoms are taken to be those of V1, V2 and Co.", "The easiest direction is a. Spins along b cost 0.0084 meV per magnetic atom more, and along c, the hardest, 0.0089. The barrier between the first two is K = 0.059 MJ/m³, to within about 0.019 from the k-points and how they are summed.", "In meV per magnetic atom, the energy along b less that along a is made of +0.0034 from spin–orbit coupling in second variation with smearing, +0.0039 from removing the smearing and +0.0011 from the dipolar fields between the atoms (without a sample's shape). Half the change in each element's spin–orbit energy is V +0.0004, Co −0.0028, Ru +0.0057. That splits what two elements cause together equally between them, and would add up to the first part if second order were exact. The shares leave out what removing the smearing adds, so they are at best a rough guide to which element causes the anisotropy.", "Orbital moments are means over a site's atoms, projected on orthogonalised (Löwdin) atomic orbitals, in second variation, and positive where parallel to the atom's spin.", "The dipolar part is summed over the spin density of the run without spin–orbit coupling. It leaves out each atom's field on itself, taking an atom to be all the points that lie nearest to it.", "In its projected form, r²SCAN sees the spin density only along the direction that is being tested, so a tilt of the spins away from that direction has no exchange field. Symmetry lets the spins cant when they lie along some of these directions. The projected form leaves out the energy of that canting, which can exceed the whole anisotropy, and reverse its sign.", "The finest k-mesh has 6,561 points. The directions' energies are summed on it by tetrahedra, which have no smearing but converge more slowly with the k-mesh. The density, the spin and orbital moments and the elements' shares have a Gaussian smearing of 0.1 eV. The PAW data and the cutoff, of 561 eV, are the defaults of the DFT code."]}, "run_times": {"this_property": ["r²SCAN single point (12 atoms, 243 k-points, spin-polarised): 65 s on 4 vCPUs (Intel Xeon).", "NumPy and SciPy, dipolar sum over the spin density: 10 s on 4 vCPUs (Intel Xeon).", "r²SCAN single point with force-theorem magnetic anisotropy, continued from the converged state, 2 runs (12 atoms, 243 k-points, spin-polarised): 13 min (1,944-point k-mesh for the non-self-consistent bands) and 31 min (6,561-point k-mesh for the non-self-consistent bands) on 4 vCPUs (Intel Xeon).", "Together these used 3.0 vCPU-hours."]}}